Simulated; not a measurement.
{"formula": "Y3Fe2Ni4", "space_group": "C2/m", "property": "magnetic ground state among collinear orders", "method": {"name": "r²SCAN", "program": "dft", "known_error": "On metals of V to Ni other than oxides and halides in our tests, it told rightly whether a magnet has a net moment or is an antiferromagnet in 82 of 96, made strong magnets' net moments 14% too large on average, and gave moments to 13 of 22 that have no magnetic order. Its competing phases and elements may have used any of our builds. Put on one zero, their energies agreed within 0.13 meV per atom in nine of ten, but about one magnetic run in fifty ended in another state."}, "notes": ["The moments are spins alone, and a site's is that within a sphere whose radius is about 0.4 of its atom's shortest bond.", "A label such as Y2 counts that element's sites, in the structure's order.", "r²SCAN puts the magnetic metals Cr, Fe and Co too low in energy beside many of their compounds, so one that has been made can seem unstable, most of all where that element is among its competing phases.", "Plain r²SCAN's moments in the antiferromagnetic metals that we tested were about right where the measured ones are large, but 1 to 2 μB too high where those are about 2 μB or less. Plain r²SCAN also gives moments, small or large, to many metals that have no magnetic order."], "caution": "Some of these results are doubtful; see the notes after them.", "values": {"magnetic_order": "antiferromagnetic", "kind_of_order_is_decided_in_this_method": true, "net_moment_μB_per_formula_unit": 0.0, "site_moments_μB": {"Y2": [0.04, -0.04], "Fe": [2.85, -2.85], "Ni1": [0.5, -0.5], "Ni2": [0.4, -0.4]}, "list_of_orders": [{"order": "the ground state's order (spins opposed in none of the Fe–Fe pairs at 4.02 Å, none at 4.10 Å, none at 5.20 Å and all at 5.29 Å)", "energy_meV_per_magnetic_atom": -36}, {"order": "spins opposed in none of the Fe–Fe pairs at 4.02 Å, none at 4.10 Å, all at 5.20 Å and all at 5.29 Å", "energy_meV_per_magnetic_atom": -28}, {"order": "spins opposed in none of the Fe–Fe pairs at 4.02 Å, none at 4.10 Å, all at 5.20 Å and none at 5.29 Å", "energy_meV_per_magnetic_atom": -8.1}, {"order": "parallel spins", "energy_meV_per_magnetic_atom": 0}, {"order": "spins opposed in all of the Fe–Fe pairs at 4.02 Å, half at 4.10 Å, all at 5.20 Å and half at 5.29 Å", "energy_meV_per_magnetic_atom": 113}]}, "structure": {"cell": {"a": 9.804, "b": 3.993, "c": 8.09, "beta": 98.78}, "sites": [["Y", "2a", 0, 0, 0], ["Y", "4i", 0.3748, 0, 0.6223], ["Fe", "4i", 0.3259, 0, 0.2164], ["Ni", "4i", 0.0891, 0, 0.6411], ["Ni", "4i", 0.2637, 0, 0.9165]], "relaxed_in": "r²SCAN", "starting_structure": "a calculated one from the Alexandria database"}, "ground_state": {"method": "r²SCAN", "program": "dft", "energy_above_hull_meV_per_atom": 42}, "notes_on_the_results": {"notes": ["By their coarse meshes of k-points, the list's energies can be several meV off.", "Spins are parallel out to 4.11 Å, and opposed in all of the Fe–Fe pairs at 5.25 Å and in 4/5 at 5.29 Å.", "This is the lowest state found from 14 collinear starts. The list's distances and energies, per Fe, are from rougher runs with fewer k-points, on the structure relaxed from parallel spins. With the two compared states relaxed and with the full k-points, this state lies 47 meV per Fe below parallel spins. The list leaves out further states, from +13.8 up."]}}